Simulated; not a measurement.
{"formula": "CuInSb2S5", "space_group": "Cmc2_1", "property": "band gap", "method": {"name": "HSE06, without phonons or spin–orbit coupling, but for the values that name the coupling", "program": "dft", "known_error": "In our tests on 80 compounds of Cu or Ag, HSE06 missed the measured gap by 0.35 eV on average, and was usually too narrow."}, "notes": ["The change that spin–orbit coupling makes to the gap is from HSE06 made self-consistent with it."], "structure": {"cell": {"a": 3.748, "b": 17.716, "c": 12.089}, "sites": [["Cu", "4a", 0, 0.0635, 0], ["In", "4a", 0, 0.2774, 0.4442], ["Sb", "4a", 0, 0.3991, 0.2075], ["Sb", "4a", 0, 0.406, 0.8001], ["S", "4a", 0, 0.0042, 0.1671], ["S", "4a", 0, 0.1325, 0.4392], ["S", "4a", 0, 0.1854, 0.0698], ["S", "4a", 0, 0.2032, 0.7824], ["S", "4a", 0, 0.4647, 0.3965]], "relaxed_in": "r²SCAN", "starting_structure": "a calculated one from the Alexandria database"}, "values": {"band_gap_eV": 1.41, "gap_type": "direct", "valence_top_at": "Γ", "conduction_bottom_at": "Γ", "least_direct_gap_eV": 1.41, "band_gap_with_spin_orbit_eV": 1.38, "least_direct_gap_with_spin_orbit_eV": 1.38}, "ground_state": {"method": "r²SCAN", "program": "dft", "energy_above_hull_meV_per_atom": 74, "band_gap_eV": 0.73, "band_gap_with_spin_orbit_eV": 0.71, "magnetic_order": "none"}, "run_times": {"this_property": ["HSE06 single point with band energies (18 atoms, 81 k-points, bands at 9 k-points): 60 s on 32 vCPUs (AMD EPYC).", "HSE06 single point (18 atoms, 10 k-points): 17 s on 16 vCPUs (AMD EPYC).", "HSE06+SOC single point (18 atoms, 10 k-points): 1.9 min on 16 vCPUs (AMD EPYC).", "Together these used 67 vCPU-minutes."]}}